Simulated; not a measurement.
{"formula": "Rb2Pd3US6", "space_group": "Fmmm", "property": "magnetic ordering temperature, exchange couplings and magnons", "method": {"name": "r²SCAN fit to collinear orders' energies, with a classical Monte Carlo", "program": "The DFT code and UppASD 6.0.2", "known_error": "Our tests had too few crystals with such spins to give its error."}, "notes": ["These values belong to the calculated collinear order, which may well not be the real one, and another order would have others.", "The couplings are from the energies of collinear orders, with the relaxed crystal held. 11 runs were made, in cells of up to 48 atoms. The k-meshes have 18 to 32 points.", "The Curie–Weiss temperature is much rougher than an ordering temperature, and can have the wrong sign where couplings compete.", "With the same couplings, quantum spins S would have mean-field and Curie–Weiss temperatures (S + 1)/S times as large as these classical ones.", "The remaining notes are on the crystal's structure and ground state.", "A partly filled 5f shell has several states in r²SCAN, and a calculation can end in one that is up to 0.1 eV per atom above the lowest, with another gap and another ranking of the magnetic orders.", "The ground state's moments on uranium are the spins alone, without the orbital moments that spin–orbit coupling brings. The real moments on uranium, and their order, may be quite different, or they may vanish.", "r²SCAN puts the filled 5f levels of uranium too high and the empty ones too low, so the real gap may be much wider than r²SCAN's.", "r²SCAN can choose the wrong magnetic order, or give one to a crystal that really has none."], "caution": "Some of these results are doubtful; see the notes after them.", "values": {"curie_temperature_K": null}, "structure": {"cell": {"a": 9.806, "b": 14.679, "c": 16.954}, "sites": [["Rb", "8f", 0.25, 0.25, 0.25], ["Rb", "8h", 0, 0.2022, 0], ["Pd", "8g", 0.3235, 0, 0], ["Pd", "16n", 0.1613, 0, 0.1582], ["U", "8i", 0, 0, 0.3326], ["S", "16m", 0, 0.109, 0.2006], ["S", "32p", 0.1922, 0.1099, 0.3992]], "relaxed_in": "r²SCAN", "starting_structure": "a measured one from the Crystallography Open Database"}, "ground_state": {"method": "r²SCAN", "program": "dft", "energy_above_hull_meV_per_atom": 0, "magnetic_order": "ferromagnetic", "kind_of_order_is_decided_in_this_method": false}, "notes_on_the_results": {"notes": ["Because of the f moments of U, none of the figures below is given as a value.", "They are fitted to E = −Σ J e·e over pairs of unit vectors, so a positive J favours parallel spins. There are 4 couplings, out to 8.8 Å, which take in those of longer bonds. Of the couplings, 2 are too small to tell from none, and taken as none. The fit misses the energies by 0.18 meV per spin, where those energies span 3.8 meV per spin. So large a misfit could hide weak couplings that matter, so the results are rough. The spins are U 2.0 μB, by the orders' net moments. Spin–orbit coupling is left out, and the functional describes the f moments of U badly, so what follows may be far from the truth.", "The chief couplings in meV, each with the first atom's number of such neighbours: U–U +1.15 (2 at 5.65 Å), +1.31 (1 at 5.68 Å).", "All of one atom's couplings add up to: U +3.61 meV.", "In the model this order is stable against every small turn, so no spiral, canting or other order lies lower.", "In a classical Monte Carlo (UppASD) it orders at 5.0 K, against 14 K in mean field. In one direction its order has next to no stiffness, since its layers or chains are hardly coupled or since couplings cancel, and a lone layer or chain of such spins never quite orders. So the Monte Carlo's figure is only an estimate: the temperature at which the order spreads across the finite sample that was simulated, or across one of its layers. Whether and where the real crystal orders would depend on its anisotropy and on quantum fluctuations, which are left out. The Curie–Weiss temperature is +14 K.", "Magnons, by UppASD's linear spin-wave theory without anisotropy: their band is 7.2 meV wide, and some spins twist almost freely, at least in one direction, so no stiffness is given for the long waves.", "The remaining notes are on the crystal's structure and ground state.", "The magnetic order is undecided, since the lowest states are too close to rank with confidence."]}, "run_times": {"this_property": ["r²SCAN single point, 11 runs (spin-polarised): from 57 s (24 atoms, 32 k-points) to 18 min (48 atoms, 18 k-points) on 16 vCPUs (AMD EPYC), summing to 47 min.", "UppASD, classical Heisenberg Monte Carlo temperature scan with the model's ground state and spin waves (2 spins and 3 couplings per cell, supercells of some thousands of spins): 42 s on 16 vCPUs (AMD EPYC).", "Together these used 13 vCPU-hours."]}}